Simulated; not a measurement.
{"material": "AlN with Mg on 12.5% of the cation sites and Zr on 12.5% of the cation sites, with the dopants filling whole columns along c, stress-free", "wanted": "its permittivity, stiffness and piezoelectric constants", "series": ["AlN with 6 Mg on cation sites and 6 Zr on cation sites, in a cell of 48 formula units, stress-free: the dopants' arrangement changes", "AlN with n Mg on cation sites and n Zr on cation sites, in a cell of 48 formula units, with the dopants filling whole columns along c, stress-free: the number n changes"], "method": "Plane-wave PAW DFT in our DFT code, at 0 K, in a neutral periodic cell of 48 formula units, Al36Mg6Zr6N48, with a smooth cutoff centred at 570 eV (510 in HSE06). Structures were searched with the learned potential PET-MAD, and relaxed on the forces of r²SCAN+rVV10. The cell's a and c are relaxed, and it keeps its hexagonal shape. Values in r²SCAN, PBEsol, LDA and HSE06 are each relaxed again in that functional, on its own lattice. Gaps are between the last filled and the first empty level on four k-points that include Γ, after a search for lower electronic states. Optical permittivities and Born charges are by perturbation theory, on k-points that our DFT code refines. The ions' harmonic response, the stiffness and the Berry phases are by finite differences on the k-point (¼, ¼, ¼), and in HSE06 on those four points.", "definitions": "Permittivities are relative and at fixed strain, stiffnesses are at fixed field, and piezoelectric constants are the proper ones. All are those of one domain, with no part from moving walls, hopping defects or a change of phase. Axis 3 is c, from a cation to the anion that it bonds along c, and the tensors are averaged about it. d33f = e33/C33 and e31f = e31 − e33·C13/C33 are a clamped film's, kt² = e33²/(e33² + ε₀·ε33·C33), and the sound speed is the longitudinal one at open circuit. The effective polar frequency is that at which one vibration with all the Born charges' strength would give the ions' part of the permittivity. The shifts are means along axis 3, for a field or a strain along it, and linearity is tested only there. Coordinations are Hoppe's effective ones.", "known_errors": ["Mean errors of r²SCAN+rVV10 against measurements at room temperature, with marks that were set beforehand: undoped wurtzites' stiffness, 5% on 15 values (mark 10%); undoped wurtzites' piezoelectric constants, 17% on 6 values (mark 20%); undoped wurtzites' static permittivity, 8% on 5 values (mark 15%); AlScN's stiffness, 5% on 14 values (mark 10%) and 8% on 6 changes with doping (mark 50%); AlScN's piezoelectric constants e, 10% on 11 values (mark 20%) and 22% on 2 changes with doping (mark 50%); AlScN's piezoelectric constants d, 13% on 7 values (mark 30%); d33 in wurtzite alloys other than AlScN, 57% on 4 values (mark 30%), which misses; their gain in d33, 37% on 6 changes with doping (mark 50%); AlN alloys' coupling, 36% on 7 values (mark 30%) and 65% on 2 changes with doping (mark 50%), which misses; AlN alloys' sound speed, 6% on 5 values (mark 7%) and 20% on 3 changes with doping (mark 50%); AlN alloys' static permittivity, 19% on 8 values (mark 20%); wurtzites' optical permittivity, 12% on 11 values (mark 10%) and 37% on 5 changes with doping (mark 50%), which misses.", "For AlN and its alloys alone, the sizes were off by these amounts: static permittivity −35 to +15% (9 values); constants e −13 to +24% (14 values); constants d −22 to +28% (9 values); coupling −4 to +94% (7 values); stiffness −16 to +14% (19 values); optical permittivity −6 to −3% (3 values).", "Most alloys' measured values are films' or resonators', and laboratories differ by up to about half, so that error may not all be the method's. Strained films, GaN's piezoelectric constants and hosts other than AlN, GaN and ZnO weren't checked against measurements.", "Against denser k-meshes, in three alloys, the semilocal permittivities, stiffnesses and e33 moved by 0.2% at most, and the shears' e by under 2%.", "In 8 polar cells VASP, along our DFT code's patterns of shifts, differed on average by 12.6% in the ions' part of ε33, 1.2% in e33 and 0.3% in C33.", "In 12 nitride alloys, the standard deviation between two or three quasi-random arrangements was 0 to 8% in e33, 1 to 12% in d33f and 0 to 5% in ε33."], "phases": {"wurtzite": {"static_permittivity_33": {"r²SCAN+rVV10": 12.18, "r²SCAN": 12.26, "PBEsol": 13.1, "LDA": 12.74, "HSE06": 12.29}, "static_permittivity_11": {"r²SCAN+rVV10": 8.84, "r²SCAN": 8.87, "PBEsol": 9.4, "LDA": 9.2, "HSE06": 8.74}, "optical_permittivity_33": {"r²SCAN+rVV10": 4.9, "r²SCAN": 4.87, "PBEsol": 5.36, "LDA": 5.27, "HSE06": 4.73}, "optical_permittivity_11": {"r²SCAN+rVV10": 4.7, "r²SCAN": 4.68, "PBEsol": 5.11, "LDA": 5.04, "HSE06": 4.55}, "e33_C_per_m2": {"r²SCAN+rVV10": 1.99, "r²SCAN": 1.93, "PBEsol": 2.09, "LDA": 2.17, "HSE06": 2.01}, "e31_C_per_m2": {"r²SCAN+rVV10": -0.72, "r²SCAN": -0.69, "PBEsol": -0.75, "LDA": -0.78, "HSE06": -0.71}, "e15_C_per_m2": {"r²SCAN+rVV10": -0.29, "r²SCAN": -0.28, "PBEsol": -0.31, "LDA": -0.33, "HSE06": -0.29}, "d33_pm_per_V": {"r²SCAN+rVV10": 9.9, "r²SCAN": 9.5, "PBEsol": 11.9, "LDA": 11.9, "HSE06": 10.2}, "d31_pm_per_V": {"r²SCAN+rVV10": -3.9, "r²SCAN": -3.7, "PBEsol": -4.6, "LDA": -4.6, "HSE06": -4.0}, "d15_pm_per_V": {"r²SCAN+rVV10": -2.8, "r²SCAN": -2.6, "PBEsol": -3.2, "LDA": -3.2, "HSE06": -2.6}, "d33f_pm_per_V": {"r²SCAN+rVV10": 6.83, "r²SCAN": 6.63, "PBEsol": 7.9, "LDA": 7.84, "HSE06": 7.03}, "e31f_C_per_m2": {"r²SCAN+rVV10": -1.5, "r²SCAN": -1.44, "PBEsol": -1.65, "LDA": -1.72, "HSE06": -1.53}, "thickness_coupling_kt2_percent": {"r²SCAN+rVV10": 11.2, "r²SCAN": 10.5, "PBEsol": 12.5, "LDA": 13.1, "HSE06": 11.5}, "C33_GPa": {"r²SCAN+rVV10": 291, "r²SCAN": 291, "PBEsol": 265, "LDA": 277, "HSE06": 287}, "C11_GPa": {"r²SCAN+rVV10": 334, "r²SCAN": 333, "PBEsol": 312, "LDA": 327, "HSE06": 335}, "C12_GPa": {"r²SCAN+rVV10": 145, "r²SCAN": 142, "PBEsol": 141, "LDA": 149, "HSE06": 145}, "C13_GPa": {"r²SCAN+rVV10": 115, "r²SCAN": 112, "PBEsol": 114, "LDA": 121, "HSE06": 116}, "C44_GPa": {"r²SCAN+rVV10": 107, "r²SCAN": 107, "PBEsol": 98, "LDA": 102, "HSE06": 109}, "sound_speed_along_c_km_per_s": {"r²SCAN+rVV10": 9.51, "r²SCAN": 9.49, "PBEsol": 9.16, "LDA": 9.28, "HSE06": 9.46}, "gap_eV": {"r²SCAN+rVV10": 3.65, "r²SCAN": 3.67, "PBEsol": 3.14, "LDA": 3.14, "HSE06": 4.46}, "lattice_constants_A": {"r²SCAN+rVV10": [3.21, 5.003], "r²SCAN": [3.214, 5.013], "PBEsol": [3.218, 5.002], "LDA": [3.193, 4.959], "HSE06": [3.212, 4.995]}, "what_explains_them_in_r²SCAN+rVV10": {"c_over_a": 1.559, "mean_u": 0.3914, "least_and_most_buckling_of_a_column_A": [0.3, 0.63], "volume_per_cation_site_A3": 22.32, "density_g_per_cm3": 3.621, "by_element": {"Al": {"coordination": 4.0, "bond_A": 1.898, "bader_charge_e": 2.5, "born_charge_11_33_e": [2.59, 2.68], "shift_against_N_pm_per_MV_per_cm": 0.25, "shift_against_N_pm_per_percent_of_strain": 1.04}, "Zr": {"coordination": 4.1, "bond_A": 2.078, "bader_charge_e": 2.31, "born_charge_11_33_e": [3.77, 4.31], "shift_against_N_pm_per_MV_per_cm": 0.51, "shift_against_N_pm_per_percent_of_strain": 1.78}, "Mg": {"coordination": 3.9, "bond_A": 2.065, "bader_charge_e": 1.69, "born_charge_11_33_e": [1.86, 2.18], "shift_against_N_pm_per_MV_per_cm": 0.41, "shift_against_N_pm_per_percent_of_strain": 1.33}, "N": {"coordination": 3.8, "bond_A": 1.928, "bader_charge_e": -2.37, "born_charge_11_33_e": [-2.65, -2.82]}}, "largest_shear_stress_that_the_held_shape_leaves_GPa": 0.3, "effective_polar_frequency_11_33_per_cm": [627, 502], "ions'_part_of_the_permittivity_33": {"linear": 7.28, "between fields of ±1 MV/cm": 7.27}, "with_the_ions_clamped": {"e33_C_per_m2": -0.44, "C33_GPa": 412}, "ions'_part_of_e33_C_per_m2": {"linear": 2.42, "between strains of ±0.5%": 2.42}}}}, "changes": {"from": "AlN with Mg on 12.5% of the cation sites and Zr on 12.5% of the cation sites, stress-free", "the wurtzite phase's static permittivity along c": {"r²SCAN+rVV10": -0.57, "r²SCAN": -0.48, "PBEsol": -0.69, "LDA": -0.85, "HSE06": -0.52, "methods_agree_on_the_sign": "yes"}, "the wurtzite phase's e33, in C/m²": {"r²SCAN+rVV10": -0.45, "r²SCAN": -0.44, "PBEsol": -0.49, "LDA": -0.53, "HSE06": -0.46, "methods_agree_on_the_sign": "yes"}, "the wurtzite phase's d33 with its plane clamped, in pm/V": {"r²SCAN+rVV10": -3.0, "r²SCAN": -2.86, "PBEsol": -3.68, "LDA": -3.77, "HSE06": -3.12, "methods_agree_on_the_sign": "yes"}, "the wurtzite phase's thickness coupling kt², in %": {"r²SCAN+rVV10": -6.3, "r²SCAN": -6.1, "PBEsol": -7.2, "LDA": -7.6, "HSE06": -6.6, "methods_agree_on_the_sign": "yes"}, "the wurtzite phase's C33, in GPa": {"r²SCAN+rVV10": 43, "r²SCAN": 42, "PBEsol": 42, "LDA": 45, "HSE06": 43, "methods_agree_on_the_sign": "yes"}}, "r²SCAN+rVV10_structure_of_the_wurtzite_phase": {"cell_A": [[9.63, 0.0, 0.0], [0.0, 11.12, 0.0], [0.0, 0.0, 10.006]], "fractional_positions": {"Al": "0.9917 0.0008 0.0034; 0.1566 0.2500 0.0036; 0.9976 0.1646 0.2515; 0.1577 0.4129 0.2543; 0.9983 0.0003 0.4995; 0.1638 0.2512 0.4971; 0.0025 0.1606 0.7504; 0.1620 0.4122 0.7490; 0.9955 0.5018 0.0081; 0.1542 0.7542 0.0013; 0.9961 0.6696 0.2517; 0.1578 0.9220 0.2559; 0.0034 0.5024 0.4965; 0.1602 0.7562 0.5025; 0.0070 0.6727 0.7504; 0.1584 0.9179 0.7470; 0.5082 0.2428 0.9999; 0.3280 0.1641 0.2551; 0.5021 0.2421 0.5028; 0.3303 0.1703 0.7466; 0.5081 0.7560 0.0063; 0.5047 0.9236 0.2556; 0.5000 0.7588 0.4992; 0.5024 0.9244 0.7474; 0.6753 0.9986 0.0026; 0.8329 0.2450 0.0057; 0.6726 0.1568 0.2514; 0.6704 0.9977 0.4998; 0.8340 0.2428 0.4971; 0.6661 0.1556 0.7494; 0.6744 0.5001 0.0103; 0.8372 0.7525 0.0057; 0.8369 0.9173 0.2516; 0.6701 0.4982 0.4998; 0.8393 0.7539 0.4989; 0.8386 0.9213 0.7504", "Zr": "0.3309 0.0007 0.9848; 0.5020 0.4065 0.2462; 0.3316 0.4985 0.9641; 0.3286 0.6716 0.2422; 0.8410 0.4099 0.7390; 0.6659 0.6743 0.7376", "Mg": "0.3314 0.0015 0.5028; 0.5028 0.4005 0.7471; 0.3308 0.4987 0.5168; 0.3261 0.6787 0.7460; 0.8405 0.4133 0.2570; 0.6739 0.6745 0.2588", "N": "0.9985 0.0032 0.1920; 0.1629 0.2476 0.1927; 0.9997 0.1644 0.4417; 0.1558 0.4125 0.4415; 0.9996 0.0022 0.6909; 0.1616 0.2490 0.6907; 0.9979 0.1634 0.9418; 0.1420 0.4078 0.9398; 0.0106 0.5090 0.1932; 0.1508 0.7623 0.1900; 0.9992 0.6669 0.4418; 0.1533 0.9152 0.4413; 0.0139 0.5106 0.6884; 0.1539 0.7613 0.6892; 0.9978 0.6647 0.9414; 0.1469 0.9137 0.9399; 0.3290 0.9994 0.1974; 0.5019 0.2251 0.1882; 0.3316 0.1795 0.4406; 0.5120 0.4089 0.4537; 0.3285 0.0018 0.7236; 0.5022 0.2277 0.6899; 0.3304 0.1844 0.9404; 0.5185 0.4074 0.9634; 0.3196 0.4903 0.1863; 0.5021 0.7658 0.1917; 0.3316 0.6795 0.4495; 0.5119 0.9177 0.4410; 0.3260 0.4953 0.7352; 0.4956 0.7683 0.6874; 0.3324 0.6861 0.9657; 0.5170 0.9150 0.9395; 0.6713 0.9963 0.1915; 0.8326 0.2370 0.1921; 0.6690 0.1622 0.4414; 0.8369 0.4129 0.4704; 0.6713 0.9951 0.6915; 0.8335 0.2297 0.6897; 0.6702 0.1612 0.9407; 0.8342 0.4142 0.9517; 0.6681 0.5024 0.1954; 0.8457 0.7588 0.1912; 0.6687 0.6680 0.4709; 0.8348 0.9176 0.4424; 0.6667 0.4969 0.6904; 0.8492 0.7598 0.6908; 0.6689 0.6666 0.9514; 0.8342 0.9157 0.9413"}}, "run_times": ["one phase's search with PET-MAD, and its r²SCAN+rVV10 relaxations in our DFT code, 2 runs (96 atoms): 180 to 212 s each on 8 vCPUs (Intel Xeon).", "r²SCAN+rVV10 relaxations and responses to fields and strains, for 1 phase, in our DFT code (96 atoms): 1,123 s on 16 vCPUs (Intel Xeon).", "the phases relaxed again in r²SCAN, in our DFT code, with steps from PET-MAD (96 atoms): 83 s on 8 vCPUs (Intel Xeon).", "r²SCAN relaxations and responses to fields and strains, for 1 phase, in our DFT code (96 atoms): 672 s on 16 vCPUs (Intel Xeon).", "the phases relaxed again in PBEsol, in our DFT code, with steps from PET-MAD (96 atoms): 41 s on 8 vCPUs (Intel Xeon).", "PBEsol relaxations and responses to fields and strains, for 1 phase, in our DFT code (96 atoms): 940 s on 16 vCPUs (Intel Xeon).", "the phases relaxed again in LDA, in our DFT code, with steps from PET-MAD (96 atoms): 52 s on 8 vCPUs (Intel Xeon).", "LDA relaxations and responses to fields and strains, for 1 phase, in our DFT code (96 atoms): 176 s on 16 vCPUs (AMD EPYC).", "HSE06 relaxations and responses to fields and strains, for 1 phase, in our DFT code (96 atoms): 4,536 s on 16 vCPUs (AMD EPYC)."]}